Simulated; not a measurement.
{"formula": "Ca4MnTa3N8", "space_group": "R-3m", "property": "relaxed structure and formation energy", "method": {"name": "r²SCAN", "program": "dft", "known_error": "On magnetic metals in our tests, it missed measured formation enthalpies by 0.08 eV per atom and volumes by 2% on average. Its competing phases and elements may have used any of our builds. Put on one zero, their energies agreed within 0.13 meV per atom in nine of ten, but about one magnetic run in fifty ended in another state."}, "notes": ["A learned potential took the relaxation's first steps, and DFT finished it. No distortion of lower symmetry was looked for, except any that an order of spins or orbitals brings, so the crystal may be unstable against one.", "The values with spin–orbit coupling rest on a further run, with no atom moved and the spins started along c. All the others leave it out.", "The hull is built from a list of measured and predicted phases of these elements, in the same method. Most of those were relaxed by a learned potential and then loosely by DFT, which in a few left the potential's cell as it was.", "In our tests the cohesive energies of 22 transition metals missed by 0.4 eV per atom on average, and a compound carries its elements' errors in proportion.", "The states at the Fermi level are averaged over about 0.1 eV.", "A label such as Ca1 counts that element's sites, in the structure's order.", "Our list of phases has no other structure of this formula, so none was compared.", "r²SCAN can give a metal moments that are too large, or that the real one lacks, and can choose the wrong order."], "caution": "Some of these results are doubtful; see the notes after them.", "structure": {"cell": {"a": 6.384, "c": 16.479}, "sites": [["Ca", "3a", 0, 0, 0], ["Ca", "9e", 0.5, 0, 0], ["Mn", "3b", 0, 0, 0.5], ["Ta", "9d", 0.5, 0, 0.5], ["N", "6c", 0, 0, 0.2376], ["N", "18h", 0.1589, 0.8411, 0.097]], "relaxed_in": "r²SCAN", "before_relaxation": {"source": "a calculated one from the Alexandria database", "space_group": "R-3m", "cell": {"a": 6.394, "c": 16.563}, "sites": [["Ca", "3a", 0, 0, 0], ["Ca", "9e", 0.5, 0, 0], ["Mn", "3b", 0, 0, 0.5], ["Ta", "9d", 0.5, 0, 0.5], ["N", "6c", 0, 0, 0.2378], ["N", "18h", 0.1615, 0.8385, 0.097]]}}, "values": {"formation_energy_eV_per_atom": -1.327, "energy_above_hull_meV_per_atom": 40, "cohesive_energy_eV_per_atom": 5.94, "band_gap_eV": 0.0, "states_at_fermi_level_per_eV_per_atom": 0.25, "unenhanced_sommerfeld_coefficient_mJ_per_K2_per_mol_of_atoms": 0.59, "density_g_per_cm3": 7.45, "volume_Å3_per_atom": 12.12, "magnetic_order": "ferromagnetic", "kind_of_order_is_decided_in_this_method": true, "net_moment_μB_per_formula_unit": 4.61, "formation_energy_with_spin_orbit_eV_per_atom": -1.323, "band_gap_with_spin_orbit_eV": 0.0, "states_at_fermi_level_with_spin_orbit_per_eV_per_atom": 0.25, "dimensions_of_bonding": 3, "is_polar": false, "nearest_neighbours_Å": {"Ta–N": 2.14, "Mn–N": 2.24, "Ca–N": 2.38}, "neighbours": {"Ca1": "6 N at 2.38 Å [CaN₆ octahedron, angles 80 to 100°]", "Ca2": "6 N (2 at 2.43 and 4 at 2.47 Å) [CaN₆ octahedron, angles 81 to 99°]", "Mn": "6 N at 2.24 Å and 6 Ta at 3.19 Å [MnN₆ octahedron, angles 84 to 96°]", "Ta": "6 N (4 at 2.14 and 2 at 2.18 Å), 2 Mn at 3.19 Å and 4 Ta at 3.19 Å [TaN₆ octahedron, angles 85 to 95°]", "N1": "3 Ta at 2.18 Å and 3 Ca at 2.43 Å", "N2": "2 Ta at 2.14 Å, 1 Mn at 2.24 Å and 3 Ca (1 at 2.38 and 2 at 2.47 Å)"}, "shortest_distances_of_other_pairs_Å": {"Ca–Ca": 3.19, "Ca–Mn": 3.31, "Ca–Ta": 3.31}, "lowest_mixture_of_other_formulas": [{"formula": "Ca2TaN3", "space_group": "Cmc2_1", "share_of_atoms": 0.688, "formation_energy_eV_per_atom": -1.48, "structure_is_by_analogy": true}, {"formula": "CaTa2N4", "space_group": "Cmcm", "share_of_atoms": 0.146, "formation_energy_eV_per_atom": -1.394, "structure_is_from": "OQMD"}, {"formula": "Mn3N2", "space_group": "I4/mmm", "share_of_atoms": 0.104, "formation_energy_eV_per_atom": -0.585, "structure_is_from": "the Materials Project"}, {"formula": "TaN", "space_group": "P-62m", "share_of_atoms": 0.062, "formation_energy_eV_per_atom": -1.359, "structure_is_from": "the Materials Project"}], "energy_above_that_mixture_meV_per_atom": 40}, "notes_on_the_results": {"notes": ["Through its 6 N, Ca1 shares edges with 6 Ca and 6 Ta, and corners with 6 Mn. Through its 6 N, Ca2 shares edges with 6 Ca, 2 Mn and 4 Ta, and corners with 6 Ta. Through its 6 N, Mn shares edges with 6 Ca and 6 Ta, and corners with 6 Ca. Through its 6 N, Ta shares edges with 6 Ca, 2 Mn and 4 Ta, and corners with 6 Ca.", "The formation energy is relative to fcc Ca, antiferromagnetic δ-Mn (lower in r²SCAN than its usual form), bcc Ta and N₂ molecules.", "Without a U, r²SCAN may turn an insulating nitride with moments into a metal: in our tests HSE06 opened a gap of over 0.3 eV in 12 of 40 such metals."]}, "run_times": {"relaxation_and_ground_state": ["The learned potential PET-OMat, first guess at the structure, which DFT may not use (16 atoms): 12 s on 4 vCPUs (AMD EPYC).", "r²SCAN single point, 2 runs (16 atoms, spin-polarised): 11 s (98 k-points, light settings) and 15 s (4×4×4 k-mesh) on 4 vCPUs (AMD EPYC).", "r²SCAN single point, 14 runs (spin-polarised): from 9 s (16 atoms, 6×6×6 k-mesh, light settings) to 2.5 min (32 atoms, 648 k-points) on 16 vCPUs (AMD EPYC), summing to 9.2 min.", "r²SCAN relaxation, 6 runs (spin-polarised): from 16 s (16 atoms, 6×6×6 k-mesh, 6 steps) to 4.4 min (32 atoms, 648 k-points, 5 steps) on 16 vCPUs (AMD EPYC), summing to 9.3 min.", "r²SCAN single point with band energies (16 atoms, 1,188 k-points, bands at 340 k-points, spin-polarised): 1.9 min on 16 vCPUs (AMD EPYC).", "r²SCAN single point with density of states (16 atoms, 5×5×5 k-mesh, 10×10×10 k-mesh for the density of states, spin-polarised): 24 s on 16 vCPUs (AMD EPYC).", "r²SCAN+SOC single point with density of states (16 atoms, 5×5×5 k-mesh, 10×10×10 k-mesh for the density of states): 3.8 min on 16 vCPUs (AMD EPYC).", "Together these used 6.6 vCPU-hours."]}}